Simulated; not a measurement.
{"formula": "Na2AgScI6", "space_group": "R3", "property": "Bader charges", "method": {"name": "r²SCAN+rVV10, with Bader's analysis of the density", "program": "our DFT code", "known_error": "In our tests on over 100 crystals, our DFT code's and VASP's mean charges of an element differed by 0.01 e in the median, and by about 0.3 e at most, in perchlorates, where our DFT code's match a calculation with all the electrons."}, "notes": ["Sites are numbered by element in the order of the structure's list, and are given only where an element's atoms differ by 0.05 e or more.", "A Bader charge is not an oxidation state: in a salt it's usually smaller, and in an alloy it also counts how the atoms share the space.", "Our own script averages the atoms' charges, and gives any maximum of the density on a bond between two like atoms of a non-metal or metalloid to those atoms.", "The values leave out spin–orbit coupling.", "The remaining notes are on the crystal's structure and ground state.", "r²SCAN+rVV10 puts Cu's and Ag's filled d levels too high, so such a compound's gap is typically 1 to 2 eV too narrow, and can close.", "With spin–orbit coupling a gap in r²SCAN+rVV10 is usually too narrow, so it needn't be nearer the real one than the gap without."], "caution": "The crystal's structure or ground state is in some doubt; see the notes after the results.", "values": {"mean_charges_e": {"Na": 0.86, "Ag": 0.36, "Sc": 1.82, "I": -0.65}, "charges_of_unlike_sites_e": {"I1": -0.7, "I2": -0.6}, "mean_basin_volumes_Å3": {"Na": 9.9, "Ag": 27.1, "Sc": 11.6, "I": 50.1}}, "structure": {"cell": {"a": 7.709, "c": 20.98}, "sites": [["Na", "3a", 0, 0, 0], ["Na", "3a", 0, 0, 0.4808], ["Ag", "3a", 0, 0, 0.2127], ["Sc", "3a", 0, 0, 0.8046], ["I", "9b", 0.0333, 0.3501, 0.398], ["I", "9b", 0.0358, 0.6735, 0.5608]], "relaxed_in": "r²SCAN+rVV10", "starting_structure": "a calculated one from the Alexandria database"}, "ground_state": {"method": "r²SCAN+rVV10", "program": "our DFT code", "energy_above_hull_meV_per_atom": 39, "magnetic_order": "none"}, "notes_on_the_results": {"notes": ["The remaining notes are on the crystal's structure and ground state.", "Started from a learned potential's guess instead, DFT relaxes the crystal into another form, with space group R3 and 35.36 Å³ per atom, which is 6 meV per atom lower, and which the energy above the hull doesn't count."]}, "run_times": {"this_property": ["Our DFT code, r²SCAN+rVV10 single point with Bader charges (10 atoms, 5×5×5 k-mesh): 83 s on 4 vCPUs (Intel Xeon)."]}}